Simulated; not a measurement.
{"formula": "Fe2N", "space_group": "P-31m", "property": "phonon spectrum", "method": {"name": "harmonic phonons by finite displacements in r²SCAN", "program": "The DFT code for the forces and phonopy 4.13 for the interpolation, with our own scripts for the force constants and sums", "known_error": "In our tests on crystals that r²SCAN makes magnetic metals, the highest optical frequency at Γ, without any longitudinal shift, was typically 4% from the measured one and at worst 19% (12 crystals), but it gave a stable ferromagnet (hcp Co) a large imaginary mode in two programs."}, "notes": ["The force constants are from frozen waves at 14 distinct wavevectors, on a superlattice that is at least 12 Å across.", "The k-mesh stands for a supercell 43 Å across, and not the 48 or more that we aim at in a metal, to keep within our limits on one calculation's memory and time.", "Its magnetic state has less symmetry than its space group, as has any distortion that comes with it, which can split modes, and where it makes two kinds of one named point, the softer is listed.", "The electrons are smeared by 0.15 eV, which weakens any anomaly that comes from the Fermi surface.", "The sums over the modes are given whether or not the crystal survives to each temperature, and leave out anharmonicity, thermal expansion, the electrons' part and the spins' part.", "The forces are those of its calculated ferrimagnetic order at 0 K.", "The k-points can move a metal's low modes far: in our tests a denser mesh raised one by half in one metal, and made a large imaginary one real in another.", "An instability that the Fermi surface causes between the calculated wavevectors could be missed, as could a weak one to a uniform strain.", "The Debye temperature is that of a Debye spectrum with the same mean frequency, and can lie far from the usual one, which rests on the sound waves.", "The dispersion's lines are in the reciprocal axes of the conventional cell, and run from Γ up to the wave that doubles the primitive cell. A point with * is interpolated, which is least sure for the lowest branches, and can make a real mode imaginary. The moments make some equivalent directions unlike. Each line is only one of those, and its indices don't say which.", "The remaining notes are on the crystal's structure and ground state.", "r²SCAN can give a metal moments that are too large, or that the real one lacks, and can choose the wrong order."], "caution": "The crystal's structure or ground state is in some doubt; see the notes after the results.", "values": {"has_imaginary_modes": false, "highest_frequency_cm-1": 612, "optical_frequencies_at_gamma_cm-1": [126, 134, 163, 175, 177, 186, 192, 193, 205, 211, 212, 216, 248, 274, 338, 432, 447, 476, 486, 495, 517, 537, 542, 600], "frequencies_at_zone_boundary_cm-1": {"M": [96, 113, 121, 137, 138, 147, 176, 180, 181, 189, 192, 200, 204, 204, 214, 243, 262, 307, 434, 467, 472, 482, 494, 507, 548, 569, 587], "A": [100, 114, 114, 122, 157, 162, 167, 179, 184, 187, 191, 204, 208, 222, 223, 241, 257, 261, 428, 449, 482, 484, 496, 501, 536, 540, 612], "L": [106, 121, 145, 147, 156, 157, 162, 170, 176, 176, 185, 190, 203, 220, 222, 266, 273, 280, 423, 448, 465, 477, 487, 497, 537, 559, 577]}, "dispersion_cm-1": {"(ζ, 0, 0)": {"ζ = 0": [0, 0, 0, 126, 134, 163, 175, 177, 186, 192, 193, 205, 211, 212, 216, 248, 274, 338, 432, 447, 476, 486, 495, 517, 537, 542, 600], "ζ = 1/4*": [67, 72, 117, 126, 146, 167, 169, 177, 186, 188, 193, 199, 206, 211, 223, 238, 268, 323, 435, 446, 472, 490, 494, 499, 517, 553, 600], "ζ = 1/2": [103, 110, 122, 148, 154, 165, 177, 180, 182, 186, 198, 199, 205, 213, 215, 226, 265, 297, 430, 455, 471, 478, 494, 495, 498, 563, 596]}, "(ζ, ζ, 0)": {"ζ = 0": [0, 0, 0, 126, 134, 163, 175, 177, 186, 192, 193, 205, 211, 212, 216, 248, 274, 338, 432, 447, 476, 486, 495, 517, 537, 542, 600], "ζ = 1/3*": [114, 116, 125, 145, 158, 164, 166, 169, 181, 188, 194, 195, 200, 209, 211, 253, 265, 282, 430, 470, 471, 480, 483, 496, 513, 562, 598], "ζ = 1/2": [96, 113, 121, 137, 138, 147, 176, 180, 181, 189, 192, 200, 204, 204, 214, 243, 262, 307, 434, 467, 472, 482, 494, 507, 548, 569, 587]}, "(0, 0, ζ)": {"ζ = 0": [0, 0, 0, 126, 134, 163, 175, 177, 186, 192, 193, 205, 211, 212, 216, 248, 274, 338, 432, 447, 476, 486, 495, 517, 537, 542, 600], "ζ = 1/4*": [63, 65, 113, 122, 136, 160, 171, 175, 185, 188, 190, 202, 205, 218, 218, 237, 266, 316, 431, 446, 479, 488, 492, 511, 535, 541, 606], "ζ = 1/2": [100, 114, 114, 122, 157, 162, 167, 179, 184, 187, 191, 204, 208, 222, 223, 241, 257, 261, 428, 449, 482, 484, 496, 501, 536, 540, 612]}}, "density_of_states": {"bin_width_cm-1": 40, "percent_of_modes": [0, 1, 6, 13, 24, 12, 6, 3, 0, 0, 4, 8, 12, 4, 3, 2]}, "mean_frequency_cm-1": 290, "mean_frequency_by_element_cm-1": {"Fe": 197, "N": 474}, "debye_temperature_of_the_mean_frequency_K": 555, "widest_gap_cm-1": 83, "branch_groups": [{"branches": 18, "range_cm-1": [0, 338], "kinetic_energy_percent": {"Fe": 96}}, {"branches": 8, "range_cm-1": [421, 569], "kinetic_energy_percent": {"N": 91}}, {"branches": 1, "range_cm-1": [577, 612], "kinetic_energy_percent": {"N": 94}}], "zero_point_energy_meV_per_atom": 53.8, "vibrational_free_energy_meV_per_atom": {"50 K": 54, "100 K": 52, "200 K": 41, "298 K": 22, "600 K": -76, "1000 K": -263}, "vibrational_entropy_J_per_K_mol_atoms": {"50 K": 1.1, "100 K": 5.5, "200 K": 15.0, "298 K": 22.7, "600 K": 38.4, "1000 K": 50.8}, "isochoric_heat_capacity_J_per_K_mol_atoms": {"50 K": 3.2, "100 K": 10.0, "200 K": 17.4, "298 K": 20.7, "600 K": 23.7, "1000 K": 24.5}, "isochoric_specific_heat_at_298_K_J_per_g_K": 0.495, "mean_on_site_force_constant_N_per_m": {"Fe": 150, "N": 194}, "rms_displacement_along_one_axis_at_298_K_Å": {"Fe": 0.073, "N": 0.072}, "rms_displacement_along_one_axis_at_0_K_Å": {"Fe": 0.042, "N": 0.054}, "rms_displacement_by_axis_at_298_K_Å": {"Fe": {"c": 0.07, "perpendicular to c": 0.074}, "N": {"c": 0.074, "perpendicular to c": 0.071}}}, "measured": ["Measured on Fe2N (orthorhombic, Pbcn): heat capacity 70.6 J/(mol K) (298 K).", "Measured on Fe2N (phase not stated): heat capacity 16.8 cal/(mol K), or 23.4 J/(K·mol of atoms) (293 K).", "Measured on Fe2N (phase not stated): heat capacity 70.6 J/(mol K) (298 K).", "Measured on Fe2N (phase not stated): standard entropy 24.2 cal/(mol K) (298 K).", "Measured on Fe2N (phase not stated): standard entropy 101.86 J/(mol K), or 33.953 J/(K·mol of atoms) (298 K).", "Measured on Fe2N (phase not stated): standard entropy 24.2 cal/(mol K), or 33.8 J/(K·mol of atoms) (298 K)."], "structure": {"cell": {"a": 4.902, "c": 4.362}, "sites": [["Fe", "6k", 0.3426, 0, 0.2384], ["N", "1a", 0, 0, 0], ["N", "2d", "1/3", "2/3", 0.5]], "relaxed_in": "r²SCAN", "starting_structure": "a calculated one from the Materials Project"}, "ground_state": {"method": "r²SCAN", "program": "dft", "energy_above_hull_meV_per_atom": 108, "magnetic_order": "ferrimagnetic", "kind_of_order_is_decided_in_this_method": false}, "notes_on_the_results": {"notes": ["The zone's boundary is listed only where a wave doubles the cell. The softest mode there has 91% of its kinetic energy on Fe, and moves the atoms mostly perpendicular to c. Fe moves furthest.", "The remaining notes are on the crystal's structure and ground state.", "The magnetic order is undecided, since the lowest states are too close to rank with confidence.", "In its magnetic order, a distortion strains the crystal by up to 2.9% and shifts atoms by up to 0.07 Å, which is averaged out in the structure that is given."]}, "run_times": {"this_property": ["r²SCAN single point, 162 runs (spin-polarised): from 27 s (9 atoms, 768 k-points) to 6.9 min (36 atoms, 192 k-points) on 16 vCPUs, summing to 7.2 h.", "phonopy, phonon spectrum and thermal properties from given force constants (9 atoms): 3 s on 4 vCPUs (AMD EPYC).", "phonopy, phonon density of states from given force constants (9 atoms): 2 s on 4 vCPUs (AMD EPYC).", "phonopy, phonon dispersion from given force constants (9 atoms): 2 s on 4 vCPUs (AMD EPYC).", "Together these used 116 vCPU-hours."]}}